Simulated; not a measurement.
{"material": "amorphous Al₆₇Si₂₁Ca₁₂ oxynitride with 24% N", "family": "silicate glasses and oxynitrides", "design": {"base": "Al", "second": "Ca", "second_percent": 12, "third": "Si", "third_percent": 21, "fourth": null, "fourth_percent": 0, "nitrogen": 24}, "nominal_atomic_percent": {"Al": 28.16, "Ca": 5.04, "N": 13.91, "O": 44.06, "Si": 8.83}, "method": "One cell of this glass, which learned potentials quenched from the melt and DFT then relaxed. One cell's values scatter about the glass's. Springs kept the hot anions from pairing. So fast a quench leaves more disorder than a real glass has, and the composition may really crystallise or unmix. VASP then calculated the cells in r²SCAN+rVV10 at one k-point, without spin. A cell counts as relaxed if no force is over 0.15 eV/Å. A learned potential proposes how the ions follow a strain or a field, and directions in which it slides are pinned. That can leave one cell's modulus a fifth too high. The moduli are Voigt's averages, an upper bound. Neighbours are counted within 1.32 times the cation's usual distance to its three nearest anions, and their means are over the cations. The mean bond length averages each kind of bond's median. The formation energy is from the elements' crystals and molecules, whose runs had their own cutoff and k-meshes, with no correction. The electrons' responses are plain r²SCAN's. The spectrum is of independent electrons on a finer mesh, with the empty bands raised by HSE06's shift. Tauc's line is fitted where α is 30,000 to 200,000 per cm, and no gap is given where it ends well below the cells' lowest transitions. The index is at 633 nm, from ε∞ in a finite field, with that spectrum's dispersion.", "check_against_measurements": {"summary": "Against measurements on dense films and bulk glasses of oxides and oxynitrides, this method's mean error, and its root-mean-square error in a change, were: density 1% low and 5% (45 cases); Young's modulus 18% low and 21% (29 cases); index 1% high and 3% (34 cases); dielectric constant κ 3% low and 37% (76 cases); Tauc gap 13% low and 23% (31 cases, and 1 with no value). Over amorphous materials of all sorts, they were 1% high and 2% for 50 bond lengths, and 1% high and 13% for 53 coordination numbers. No formation energy or thermal conductivity was compared.", "properties": {"density": {"bar": "met", "least_change_taken_as_resolved": "12%"}, "Young's modulus": {"bar": "missed, with an error in a change of 21% (23% among films), against a bar of 11% and 64% for predicting no change", "least_change_taken_as_resolved": "26%"}, "refractive index": {"bar": "missed, with an error in a change of 4.1% among films, against a bar of 3.5% and 19% for predicting no change", "least_change_taken_as_resolved": "7%"}, "dielectric constant κ": {"bar": "missed, with an error in a change of 37% (45% among films), against a bar of 15% and 90% for predicting no change", "least_change_taken_as_resolved": "57%"}, "Tauc gap": {"bar": "missed, with an error in a change of 23%, against a bar of 9% and 39% for predicting no change", "least_change_taken_as_resolved": "26%"}, "mean bond length": {"bar": "missed, with an error in a change of 2.7% among films, against a bar of 2% and 22% for predicting no change", "least_change_taken_as_resolved": "4%"}, "mean coordination number": {"bar": "missed, with an error in a change of 13% (15% among films), against a bar of 10% and 69% for predicting no change", "least_change_taken_as_resolved": "17%"}}}, "atoms_in_the_cell": {"Al": 28, "Ca": 5, "N": 14, "O": 44, "Si": 9}, "density_g_per_cm3": 3.031, "youngs_modulus_gpa": 140.626, "mean_coordination": 4.595, "mean_bond_length_angstrom": 1.894, "formation_energy_ev_per_atom": -2.691, "bulk_modulus_gpa": 101.615, "shear_modulus_gpa": 55.393, "failures": [], "structure_from_the_learned_potential": {"cubic_cell_side_angstrom": 10.509, "positions_angstrom": {"Al": [[3.407, 6.446, 1.294], [9.972, 9.71, 8.144], [10.296, 8.545, 5.163], [1.114, 4.992, 0.059], [9.917, 0.531, 0.567], [1.687, 0.218, 6.107], [1.804, 2.271, 1.553], [8.489, 6.591, 2.062], [5.319, 0.016, 2.348], [3.422, 1.43, 3.81], [6.33, 0.643, 4.774], [8.771, 1.774, 8.75], [8.174, 9.654, 3.588], [6.02, 7.708, 2.967], [9.22, 4.378, 8.169], [10.286, 4.118, 2.615], [1.446, 5.224, 8.047], [3.85, 6.357, 8.745], [1.853, 0.925, 9.287], [0.442, 1.282, 3.78], [5.382, 3.358, 5.424], [7.884, 3.343, 3.834], [3.778, 3.859, 10.443], [1.895, 8.058, 6.513], [4.85, 8.807, 6.892], [1.312, 6.743, 3.006], [6.009, 3.79, 8.703], [6.514, 6.663, 7.846]], "Ca": [[4.387, 1.438, 7.62], [2.557, 4.361, 4.584], [7.596, 3.381, 0.696], [3.262, 8.834, 3.835], [1.246, 8.273, 10.409]], "N": [[2.082, 1.349, 7.534], [9.989, 9.859, 3.796], [5.048, 4.948, 4.495], [4.709, 6.88, 7.012], [4.231, 1.51, 2.114], [10.165, 2.762, 8.128], [2.738, 2.086, 10.473], [3.823, 7.57, 10.265], [2.691, 4.924, 9.431], [5.226, 2.705, 9.995], [8.414, 0.164, 7.894], [0.53, 9.352, 6.675], [10.416, 5.464, 9.234], [4.188, 4.742, 1.514]], "O": [[6.353, 6.126, 2.308], [5.835, 0.103, 6.526], [1.57, 4.03, 6.739], [9.39, 4.955, 6.546], [1.554, 8.723, 2.216], [9.917, 8.144, 8.939], [8.092, 6.169, 8.467], [6.922, 5.974, 6.181], [3.214, 9.219, 6.23], [4.76, 0.142, 4.142], [0.768, 3.665, 1.146], [9.698, 9.411, 1.107], [10.083, 7.349, 2.702], [5.457, 7.698, 4.651], [4.661, 9.516, 8.468], [6.994, 0.316, 2.997], [8.663, 1.569, 0.017], [4.972, 8.818, 2.218], [2.11, 6.826, 7.719], [2.598, 9.93, 9.865], [0.22, 0.215, 9.492], [5.576, 5.502, 8.98], [8.58, 6.998, 0.364], [4.947, 10.462, 0.249], [9.502, 2.658, 3.391], [1.919, 2.513, 3.307], [5.442, 3.377, 7.144], [3.126, 6.733, 3.037], [9.038, 7.373, 5.43], [0.548, 1.047, 1.811], [0.789, 5.143, 3.56], [6.522, 3.557, 2.652], [8.233, 5.02, 4.25], [8.94, 4.869, 1.794], [0.485, 1.713, 5.606], [1.329, 7.613, 4.847], [3.93, 2.443, 5.162], [2.069, 0.283, 4.342], [7.761, 3.437, 8.803], [1.566, 6.323, 1.099], [6.774, 8.438, 7.344], [6.832, 2.374, 4.955], [7.704, 9.974, 5.28], [7.712, 8.111, 2.898]], "Si": [[9.232, 6.77, 9.45], [5.386, 6.314, 5.508], [5.433, 4.797, 2.699], [8.524, 5.864, 5.58], [4.08, 9.23, 9.933], [10.489, 8.952, 2.433], [7.324, 9.919, 6.912], [0.881, 2.525, 7.014], [4.344, 1.531, 0.442]]}}, "structure_relaxed_by_dft": {"cubic_cell_side_angstrom": 10.493, "positions_angstrom": {"Al": [[3.421, 6.449, 1.297], [9.953, 9.692, 8.136], [10.271, 8.527, 5.152], [1.124, 4.982, 0.064], [9.906, 0.531, 0.567], [1.682, 0.209, 6.093], [1.831, 2.252, 1.555], [8.47, 6.575, 2.071], [5.294, 0.014, 2.333], [3.41, 1.422, 3.81], [6.308, 0.645, 4.758], [8.757, 1.778, 8.741], [8.159, 9.656, 3.573], [6.015, 7.703, 2.963], [9.203, 4.379, 8.164], [10.284, 4.097, 2.607], [1.435, 5.212, 8.032], [3.837, 6.348, 8.731], [1.849, 0.925, 9.271], [0.441, 1.273, 3.77], [5.375, 3.354, 5.421], [7.875, 3.332, 3.826], [3.77, 3.855, 10.422], [1.884, 8.044, 6.504], [4.844, 8.802, 6.877], [1.316, 6.731, 2.999], [6.002, 3.791, 8.693], [6.505, 6.656, 7.843]], "Ca": [[4.361, 1.446, 7.593], [2.543, 4.357, 4.585], [7.589, 3.394, 0.687], [3.257, 8.816, 3.833], [1.261, 8.256, 10.381]], "N": [[2.07, 1.343, 7.513], [9.977, 9.848, 3.789], [5.044, 4.939, 4.485], [4.694, 6.87, 7.003], [4.191, 1.5, 2.109], [10.154, 2.766, 8.123], [2.742, 2.089, 10.439], [3.821, 7.559, 10.249], [2.686, 4.915, 9.406], [5.231, 2.708, 9.987], [8.395, 0.167, 7.889], [0.52, 9.332, 6.663], [10.403, 5.459, 9.232], [4.199, 4.744, 1.496]], "O": [[6.364, 6.117, 2.319], [5.816, 0.103, 6.511], [1.577, 4.022, 6.722], [9.387, 4.953, 6.539], [1.561, 8.699, 2.21], [9.901, 8.135, 8.935], [8.083, 6.158, 8.452], [6.909, 5.954, 6.181], [3.201, 9.211, 6.226], [4.743, 0.132, 4.13], [0.79, 3.653, 1.15], [9.688, 9.392, 1.096], [10.071, 7.337, 2.702], [5.456, 7.688, 4.646], [4.666, 9.51, 8.458], [6.972, 0.328, 2.984], [8.656, 1.579, 0.024], [4.952, 8.798, 2.211], [2.096, 6.818, 7.711], [2.603, 9.919, 9.85], [0.219, 0.214, 9.475], [5.569, 5.499, 8.967], [8.553, 6.98, 0.373], [4.951, 10.45, 0.262], [9.487, 2.643, 3.385], [1.916, 2.512, 3.312], [5.416, 3.387, 7.139], [3.132, 6.715, 3.043], [9.007, 7.37, 5.426], [0.558, 1.037, 1.811], [0.791, 5.132, 3.555], [6.516, 3.546, 2.645], [8.215, 5.01, 4.242], [8.936, 4.856, 1.798], [0.468, 1.705, 5.592], [1.324, 7.598, 4.837], [3.929, 2.43, 5.162], [2.06, 0.278, 4.332], [7.749, 3.43, 8.782], [1.577, 6.314, 1.101], [6.757, 8.423, 7.322], [6.821, 2.372, 4.951], [7.687, 9.969, 5.265], [7.705, 8.112, 2.889]], "Si": [[9.22, 6.756, 9.446], [5.374, 6.302, 5.504], [5.426, 4.79, 2.692], [8.507, 5.854, 5.575], [4.087, 9.215, 9.922], [10.478, 8.941, 2.425], [7.31, 9.908, 6.9], [0.874, 2.519, 6.999], [4.342, 1.537, 0.439]]}}, "run_times": ["melt and quench on the learned potential PET-MAD-S 1.6 (with VASP's single points, to correct its pressure), 6 runs (95 to 100 atoms): 6,414 to 9,027 s each on 4 vCPUs (AMD EPYC).", "r²SCAN+rVV10 relaxation in VASP, 6 runs (95 to 100 atoms): 186 to 1,218 s each on 16 vCPUs (AMD EPYC, Intel Xeon).", "r²SCAN response to a field in VASP, 4 runs (100 atoms): 798 to 1,805 s each on 16 vCPUs (AMD EPYC, Intel Xeon).", "r²SCAN+rVV10 force constants in VASP, 4 runs (100 atoms): 561 to 1,058 s each on 16 vCPUs (AMD EPYC).", "r²SCAN+rVV10 elastic constants in VASP, 6 runs (95 to 100 atoms): 649 to 1,163 s each on 16 vCPUs (AMD EPYC, Intel Xeon).", "HSE06 levels in VASP, 4 runs (100 atoms): 93 to 174 s each on 16 vCPUs (AMD EPYC, Intel Xeon).", "r²SCAN optical spectrum in VASP, 4 runs (100 atoms): 603 to 1,167 s each on 16 vCPUs (AMD EPYC, Intel Xeon)."]}